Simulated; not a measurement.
{"formula": "InGa7O12", "space_group": "P-1", "property": "point defect", "of": {"defect": "F on O's site", "site": ["O", "2i", 0.0561, 0.2724, 0.0384]}, "method": {"name": "r²SCAN supercell at one k-point, searched from several starting structures in PBEsol, corrected for its size, and set against HSE06's band edges", "program": "VASP 6.6.1, with our DFT code for the band edges and the permittivity, and pydefect 0.10.1 for the correction", "known_error": "Twenty donors' levels were 0.15 eV from measured ones on average, but the seven deeper than 0.1 eV were 0.4 off and the worst 1.4; formation energies were 0.5 eV off for Schottky and Frenkel pairs, nearly all in halides, and a like calculation of neutral oxygen vacancies was 0.8 eV off."}, "notes": ["The remaining notes are on the crystal's structure and ground state.", "The gap in r²SCAN is typically 20 to 30% too narrow, by our tests."], "caution": "Some of these results are doubtful; see the notes after them.", "values": {"host_band_gap_eV": 3.94, "stable_charges": [1, 0], "transition_levels": [{"charges": "+1/0", "above_valence_band_eV": 3.9, "below_conduction_band_eV": 0.03, "kind": "shallow donor"}], "formation_energy_with_fermi_level_at_valence_band_top_eV": {"+1": -2.76, "0": 1.15}, "formation_energy_with_fermi_level_in_mid_gap_eV": -0.79, "growth_for_these_energies": {"favours_the_defect": "most", "chemical_potentials_from_elements_at_0_K_eV": {"F": -3.82, "O": -3.08}, "in_equilibrium_with": ["the phases into which the crystal would decompose, in its place", "solid Ga₂O₃ from the Materials Project", "solid InO from Alexandria", "solid InOF from the Materials Project"]}}, "structure": {"cell": {"a": 7.648, "b": 7.747, "c": 8.508, "alpha": 72.23, "beta": 75.52, "gamma": 67.08}, "sites": [["In", "2i", 0.0227, 0.2895, 0.2882], ["Ga", "2i", 0.0923, 0.0959, 0.7071], ["Ga", "2i", 0.1645, 0.6662, 0.0469], ["Ga", "2i", 0.2274, 0.4593, 0.4589], ["Ga", "2i", 0.2801, 0.0402, 0.0355], ["Ga", "2i", 0.3498, 0.8414, 0.4509], ["Ga", "2i", 0.4175, 0.4071, 0.7948], ["Ga", "2i", 0.4774, 0.2107, 0.2099], ["O", "2i", 0.0352, 0.3173, 0.536], ["O", "2i", 0.0561, 0.2724, 0.0384], ["O", "2i", 0.1259, 0.8711, 0.1334], ["O", "2i", 0.1369, 0.8988, 0.6093], ["O", "2i", 0.2163, 0.4606, 0.6877], ["O", "2i", 0.2259, 0.4456, 0.2201], ["O", "2i", 0.3023, 0.0197, 0.8104], ["O", "2i", 0.3021, 0.0537, 0.2687], ["O", "2i", 0.3708, 0.6182, 0.8786], ["O", "2i", 0.3724, 0.6361, 0.3702], ["O", "2i", 0.4452, 0.2248, 0.4411], ["O", "2i", 0.4649, 0.1912, 0.973]], "relaxed_in": "r²SCAN", "starting_structure": "an ordered model of a disordered alloy, made by putting other elements into a structure from the Materials Project or the Crystallography Open Database and relaxing it with the learned potential PET-OMat"}, "ground_state": {"method": "r²SCAN", "program": "our DFT code", "energy_above_hull_meV_per_atom": 7, "magnetic_order": "none"}, "notes_on_the_results": {"notes": ["Charges from +1 to −1 were calculated, in a supercell of 120 atoms whose images lie 9.9 Å apart. There, at one mean-value k-point, away from Γ, VASP relaxed eleven defect structures with PBEsol, and then, with r²SCAN, the best at each charge that the defect held. A relaxation stops, often at its first step in the second functional, once it is predicted to gain under 4 meV more in the first or 8 meV in the second, and that gain is counted. One that runs out of steps may have up to 50 meV left. The size correction (after Kumagai and Oba) uses a static permittivity of 9.9 to 12.3 by axis. Of three sites it is on the one that is lowest at a charge of +1, by 0.25 and 0.32 eV in PBEsol. Its other charges were started only there, and on another site its levels may differ. Of the twelve sites that O has, only three were calculated.", "Aligned by the mean electrostatic potential, HSE06's valence-band top lies 0.85 eV below r²SCAN's, and its conduction-band bottom 0.31 eV above r²SCAN's, whose gap is 2.78 eV with the supercell's settings. Unless it is said below, a deep level stays put while those edges move, so its depth changes by that edge's shift.", "The level (+1/0) is shallow: no deeper state of its electron was found by a search that began in PBEsol, and a hydrogen-like model with a calculated band mass of 0.26 free-electron masses binds it by roughly 0.03 eV.", "At a charge of +1, it has 2 Ga at 1.96 to 2.17 Å and 1 In at 2.26 Å, where O had 2 Ga at 1.84 to 1.94 Å and 1 In at 2.11 Å.", "These energies put the crystal 7 meV per atom above its competing phases of other formulas, which is within the functional's error, so it is taken as level with them, which narrows the chemical potentials' range or fixes them.", "At a charge of −1 the extra electrons spread widely from each of the search's usual starting structures that settled in PBEsol, whose conduction band lies too low. So four distorted starting structures were relaxed again at a k-point where that band lies 1.12 eV higher. The lowest structure that kept those electrons localised was relaxed in r²SCAN at the usual k-point, and kept them there too.", "With the Fermi level at the valence-band top, the formation energy is 6.13 eV at a charge of −1. By these runs that charge is never stable, and in a larger cell the defect may not keep it.", "F₂ and O₂ are taken as no richer than at 1000 K and 1 bar, and all else is at 0 K. With the Fermi level less than 2.76 eV above the valence-band top its energy is below zero, so it would form until it had pushed the Fermi level back.", "Only the nearest neighbours are listed, so longer bonds may be left out. HSE06 often makes so wide a gap too narrow, by a few tenths of an eV or, in the widest, by over 2 eV, so levels may lie further from one edge or both than is given, and one just inside the true gap may be missed. The edges' error also passes into the formation energies of charged states, and of those with a shallow or localised carrier."]}, "run_times": {"this_property": ["Our DFT code, r²SCAN single point (40 atoms, 3×3×3 k-mesh): 18 s on 4 vCPUs (Intel Xeon 6975P-C).", "Our DFT code, HSE06 single point (40 atoms, 3×3×3 k-mesh): 2.3 min on 32 vCPUs (AMD EPYC).", "Our DFT code, r²SCAN single point with band energies (40 atoms, 48 k-points, bands at 4 k-points): 41 s on 4 vCPUs (Intel Xeon 6975P-C).", "Our DFT code, r²SCAN DFPT Γ-point phonons, permittivity and Born charges with their ground state (40 atoms, 48 k-points, further k-points of its own for the field's response): 7.9 min on 16 vCPUs (AMD EPYC).", "pydefect, finite-size charge corrections, 11 runs: 2 to 4 s each on 4 vCPUs, summing to 29 s.", "Its runs, timed or not, include those on the perfect crystal, and any on an element, but not those behind its hull of competing phases."]}}